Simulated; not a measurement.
{"formula": "Tl2MnZr2S6", "space_group": "C2/m", "property": "magnetic ground state among collinear orders", "method": {"name": "r²SCAN+rVV10", "program": "dft", "known_error": "On insulators without a U in our tests, it told rightly whether a magnet has a net moment or is an antiferromagnet in 124 of 135, missed measured ordered moments by 0.4 μB on average, and gave an order to 9 of 22 that really have none. Its competing phases and elements may have used any of our builds. Put on one zero, their energies agreed within 0.13 meV per atom in nine of ten, but about one magnetic run in fifty ended in another state."}, "notes": ["The moments are spins alone, and a site's is that within a sphere whose radius is about 0.4 of its atom's shortest bond.", "The values with spin–orbit coupling rest on a further run, with no atom moved and the spins started along c. All the others leave it out.", "Without a U, the gap in r²SCAN+rVV10 of a compound with moments on an open d shell can be several times too narrow.", "The nearest spins form triangles, whose three spins can't all be opposed. So a non-collinear order, which this search leaves out, may be lower."], "caution": "Some of these results are doubtful; see the notes after them.", "structure": {"cell": {"a": 6.421, "b": 11.115, "c": 7.802, "beta": 105.65}, "sites": [["Tl", "4g", 0, 0.1653, 0], ["Mn", "2c", 0, 0, 0.5], ["Zr", "4h", 0, 0.3331, 0.5], ["S", "4i", 0.274, 0, 0.3095], ["S", "8j", 0.2324, 0.1684, 0.6921]], "relaxed_in": "r²SCAN+rVV10", "starting_structure": "a calculated one from the Alexandria database"}, "values": {"magnetic_order": "antiferromagnetic", "kind_of_order_is_decided_in_this_method": true, "net_moment_μB_per_formula_unit": 0.0, "site_moments_μB": {"Mn": [4.33, -4.33]}, "with_spin_orbit": {"sizes_of_spin_moments_μB": {"Mn": 4.32}}, "without_it_on_the_same_k_points": {"sizes_of_spin_moments_μB": {"Mn": 4.33}}, "list_of_orders": [{"order": "the ground state's order (spins opposed in 2/3 of the Mn–Mn pairs at 6.42 Å and all at 7.81 Å)", "energy_meV_per_magnetic_atom": -3.6}, {"order": "spins opposed in 2/3 of the Mn–Mn pairs at 6.42 Å and none at 7.81 Å", "energy_meV_per_magnetic_atom": -3.4}, {"order": "spins opposed in none of the Mn–Mn pairs at 6.42 Å and all at 7.81 Å", "energy_meV_per_magnetic_atom": -1.3}, {"order": "parallel spins", "energy_meV_per_magnetic_atom": 0}]}, "ground_state": {"method": "r²SCAN+rVV10", "program": "dft", "energy_above_hull_meV_per_atom": 2}, "notes_on_the_results": {"notes": ["By their coarse meshes of k-points, the list's energies can be several meV off.", "Spins are opposed in 2/3 of the Mn–Mn pairs at 6.42 Å and in all at 7.80 Å. The spins form alternating (1 1 −1) layers, 5.0 Å apart. With its spins parallel, the net moment is 5.00 μB per formula unit, which counts the spin outside the spheres too.", "This is the lowest state found from six collinear starts. The list's distances and energies, per Mn, are from rougher runs with fewer k-points, on the structure relaxed from parallel spins. With the two compared states relaxed and with the full k-points, this state lies 1.2 meV per Mn below parallel spins."]}}